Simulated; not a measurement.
{"formula": "Y12Co6Cu", "space_group": "Im-3", "property": "plasma frequency and Fermi velocity", "method": {"name": "r²SCAN", "program": "The DFT code and BoltzTraP2 26.3.1", "known_error": "In our tests on 28 metals, its plasma frequencies missed the measured ones by 13% in the median and were mostly too high, most of all in the magnets Fe and FeSn, at 1.7 and 2.6 times the measured."}, "notes": ["BoltzTraP2 interpolated the bands from 213 irreducible k-points. The sums over the Fermi surface are at 300 K, without spin–orbit coupling. The plasma frequency is Drude's, unscreened. All electrons are taken to have one mean free path λ, which isn't calculated. Correlations that make electrons heavier are left out.", "These are the figures of the magnetic order that is given, and can change much with that order.", "The remaining notes are on the crystal's structure and ground state.", "r²SCAN puts the magnetic metals Cr, Fe and Co too low in energy beside many of their compounds, so one that has been made can seem unstable, most of all where that element is among its competing phases.", "r²SCAN can give a metal moments that are too large, or that the real one lacks, and can choose the wrong order."], "structure": {"cell": {"a": 9.655}, "sites": [["Y", "24g", 0, 0.1925, 0.3003], ["Co", "12e", 0.1118, 0, 0.5], ["Cu", "2a", 0, 0, 0]], "relaxed_in": "r²SCAN", "starting_structure": "a calculated one from the Alexandria database"}, "values": {"plasma_frequency_eV": 1.44, "rms_fermi_velocity_1e5_m_per_s": 1.64, "resistivity_times_mean_free_path_1e-16_ohm_m2": 42.8, "spin_polarisation_of_current_percent": 19}, "ground_state": {"method": "r²SCAN", "program": "dft", "energy_above_hull_meV_per_atom": 63, "magnetic_order": "ferromagnetic"}, "notes_on_the_results": {"notes": ["The mean plasma frequency is 1.11 eV for the majority spin and 0.92 eV for the minority spin, which add in squares. In these sums the two spins have 0.34 and 0.36 states per eV and atom, with root-mean-square velocities of 1.82 and 1.45 × 10⁵ m/s. With one relaxation time, the current's spin polarisation is 19%, in favour of the majority spin."]}, "run_times": {"this_property": ["r²SCAN single point with band energies, 7 runs (19 atoms, 6×6×6 k-mesh, spin-polarised): from 29 s (bands at 76 k-points) to 2.4 min (bands at 320 k-points) on 16 vCPUs (AMD EPYC), summing to 8.9 min.", "BoltzTraP2, band interpolation and Boltzmann transport, 4 runs (19 atoms): from 5 s (24 bands, 18 irreducible k-points) to 5 s (25 bands, 213 irreducible k-points) on 4 vCPUs (AMD EPYC), summing to 20 s.", "Together these used 2.4 vCPU-hours."]}}